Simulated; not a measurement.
{"formula": "Cs2Lu7CCl18", "space_group": "R-3", "property": "magnetic moments under pressure", "method": {"name": "r²SCAN+rVV10, from cells of slightly less and more volume with the shape and atoms relaxed, at 0 K", "program": "dft", "known_error": "In our tests of r²SCAN on three strongly magnetic metals, the net moment's fall with pressure was within 12% of the measured one in two of them, but three times too small in YFe₂, and in 29 crystals whose d ln m/d ln V was 1 or more, another meta-GGA found no magnetic order in half, and typically differed by a factor of two in the rest."}, "notes": ["The remaining notes are on the crystal's structure and ground state.", "Without a U, r²SCAN+rVV10 can turn an insulating oxide or halide with moments into a metal.", "r²SCAN+rVV10 can give a metal moments that are too large, or that the real one lacks, and can choose the wrong order."], "caution": "Some of these results are doubtful; see the notes after them.", "structure": {"cell": {"a": 9.684, "c": 26.853}, "sites": [["Cs", "6c", 0, 0, 0.2779], ["Lu", "3a", 0, 0, 0], ["Lu", "18f", 0.055, 0.232, 0.5521], ["C", "3b", 0, 0, 0.5], ["Cl", "18f", 0.0431, 0.2374, 0.9446], ["Cl", "18f", 0.0422, 0.2376, 0.1687], ["Cl", "18f", 0.0548, 0.2378, 0.3883]], "relaxed_in": "r²SCAN+rVV10", "starting_structure": "a calculated one from the Materials Project"}, "values": {"log_moment_slope_with_log_volume": null, "hydrostatic_bulk_modulus_GPa": 25.5}, "ground_state": {"method": "r²SCAN+rVV10", "program": "dft", "energy_above_hull_meV_per_atom": 0, "magnetic_order": "ferromagnetic", "kind_of_order_is_decided_in_this_method": false}, "notes_on_the_results": {"notes": ["With 2% less and more volume (steps of 0.02 in ln V), and the shape and atoms relaxed, in the same magnetic order, the pressure changes by +0.55 and −0.47 GPa, which is a bulk modulus of 25.5 GPa. Each 1% of volume changes a by 0.36% and c by 0.27%.", "The moments are too weak for a slope, at 0.042 μB per atom. From the squeezed cell to the stretched one, the integral of the spin density's size is 0.042, 0.042 and 0.042 μB per atom.", "Its elastic constants didn't settle whether the structure is mechanically stable, and these results are for it with its symmetry kept.", "The remaining notes are on the crystal's structure and ground state.", "The magnetic order is undecided, since a rougher run with opposed spins, which are slight within the atomic spheres, ended near or below parallel spins and wasn't followed up.", "The ground state's Fermi level lies less than 0.1 eV above a gap of about 3.1 eV, with 1 electron between them for every 28 atoms. A functional without exact exchange, or a high symmetry, can spread out a carrier that the real crystal traps."]}, "run_times": {"this_property": ["r²SCAN+rVV10 relaxation in a fixed cell, 7 runs (28 atoms, 5×5×5 k-mesh, spin-polarised): from 51 s (1 step) to 2.4 min (5 steps) on 16 vCPUs (AMD EPYC), summing to 12 min."]}}